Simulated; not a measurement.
{"formula": "CaAuGa2Al", "space_group": "Imm2", "property": "electric field gradients and quadrupole couplings", "method": {"name": "r²SCAN", "program": "dft", "known_error": "These runs use's own PAW data, which differ from the ground state's."}, "notes": ["The gradients are for atoms at rest. Vzz is the tensor's principal value of largest size. A coupling is the size of eQVzz/h, for the isotope's tabulated quadrupole moment Q (Stone, IAEA, INDC(NDS)-0833, 2021). A site's number counts its element's sites in the structure's order.", "Spin–orbit coupling is left out, which can move the gradients at and beside Au. In our tests it moved some heavy elements' by next to nothing, and Bi's in Bi₂Se₃ by over half."], "caution": "Some of these results are doubtful; see the notes after them.", "values": {"sites": {"Ca": {"Vzz_1e21_V_per_m2": 1.89, "asymmetry": 0.07, "isotope": "43Ca", "quadrupole_coupling_size_MHz": 1.86, "highest_NQR_line_MHz": 0.399}, "Au": {"Vzz_1e21_V_per_m2": -18.4, "asymmetry": 0.03, "Vzz_axis": "along c (towards a neighbouring Ga)", "isotope": "197Au", "quadrupole_coupling_size_MHz": 243, "highest_NQR_line_MHz": 122}, "Ga1": {"Vzz_1e21_V_per_m2": -3.08, "asymmetry": 0.64, "isotope": "69Ga", "quadrupole_coupling_size_MHz": 12.7, "highest_NQR_line_MHz": 6.78}, "Ga2": {"Vzz_1e21_V_per_m2": -2.71, "asymmetry": 0.68, "isotope": "69Ga", "quadrupole_coupling_size_MHz": 11.2, "highest_NQR_line_MHz": 6.01}, "Al": {"Vzz_1e21_V_per_m2": -1.65, "asymmetry": 0.16, "isotope": "27Al", "quadrupole_coupling_size_MHz": 5.84, "highest_NQR_line_MHz": 1.74}}}, "structure": {"cell": {"a": 4.098, "b": 4.15, "c": 11.541}, "sites": [["Ca", "2a", 0, 0, 0], ["Au", "2a", 0, 0, 0.3881], ["Ga", "2a", 0, 0, 0.6091], ["Ga", "2b", 0, 0.5, 0.2464], ["Al", "2b", 0, 0.5, 0.7503]], "relaxed_in": "r²SCAN", "starting_structure": "a calculated one from the Alexandria database"}, "ground_state": {"method": "r²SCAN", "program": "dft", "energy_above_hull_meV_per_atom": 0, "magnetic_order": "none"}, "notes_on_the_results": {"notes": ["By Löwdin's projections in the DFT code, Au's d orbitals hold 9.57 electrons, and dxy + dx²−y² − (dxz + dyz)/2 − dz² is +0.02, with z along the axis of Vzz. These counts move charge from anions to cations, so they compare only between sites with like neighbours, and to about 0.03 electron. A positive imbalance makes Vzz more positive, but uneven p orbitals, which aren't counted, often outweigh it.", "The gradient at Au is less sure than the known error says. Those of linear gold(I) were 11 to 38% too small, and those of square-planar gold(III) up to 1.9 mm/s off, most of all where the measured one is near zero.", "At Ca, Ga1, Ga2 and Al, a coarser mesh of k-points may change the gradient by up to a quarter, or by 0.04 × 10²¹ V/m² where it is small."]}, "run_times": {"this_property": ["r²SCAN single point with electric field gradients (5 atoms, 4,000 k-points): 63 s on 4 vCPUs (Intel Xeon).", "r²SCAN single point with electric field gradients on a coarser k-mesh as a check (5 atoms, 1,920 k-points): 66 s on 4 vCPUs (Intel Xeon).", "r²SCAN single point (5 atoms, 864 k-points): 28 s on 4 vCPUs (AMD EPYC).", "Together these used 10 vCPU-minutes."]}}